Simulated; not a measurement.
{"material": "I4/mcm Ta₂Si(112) on P-31c Ti₃O(0001)", "family": "joints between two conductors", "design": {"substrate": "Ti3O", "film": "Ta2Si", "fit": 1}, "method": "One abrupt interface between two stoichiometric slabs in vacuum, at 0 K, with the film strained to the substrate. Indices are on the axes of each space group's standard setting. Each crystal was relaxed beforehand in r²SCAN+rVV10 in VASP. The learned potential PET-MAD ranked its faces and endings, and with D3 chose the arrangement, and but for magnetic metals and some other magnets set the film's thinning and inner displacements and each slab's far face, which DFT holds as they are. r²SCAN+rVV10 in our DFT code (PAW, 480 eV, dipole correction) relaxed up to 6 Å on each side of the interface, and the same atoms of each slab alone, for up to three pairs of endings. The values are those of the pair with the highest work of separation less the cost of its two cuts, which is the potential's less what the bare slabs gain in DFT.", "check_against_measurements": {"summary": "The works were compared with published values for 30 pairs. The 6 pairs of solid elements, whose values rest on estimated surface energies, were 0.27 J/m² off (root mean square), but the 24 of a metal on a carbide, nitride or boride, mostly measured as liquid drops and then raised by 28% (the median by which the solid metals' calculated surface energies exceed their liquids' measured surface tensions), were 1.3 J/m² too high on average, and their differences hardly beat predicting none (1.15 against 1.26 J/m²). The work functions of 41 faces, nearly all of elements, were 0.31 eV off, and 0.11 eV too low on average. Works between other compounds, and the distance, are unchecked. About a fifth of the library was added after this comparison: most of its magnets, ordered alloys and semimetals, every crystal of over 24 atoms, and those with Pr, Nd or a noble gas.", "properties": {"work of separation": {"bar": "missed, with an error in a change of 1.18 J/m², against a bar of 0.45 and 1.44 for predicting no change", "least_change_taken_as_resolved": "1.45 J/m²"}, "contact potential": {"bar": "missed, with an error in a change of 0.41 eV, against a bar of 0.30 and 0.82 for predicting no change", "least_change_taken_as_resolved": "0.45 eV"}}}, "warnings": ["Nothing tests how far the two crystals would react in time, or whether this interface could be grown. Other faces, endings or oxygen contents can give very different values."], "substrate": {"formula": "Ti3O", "space_group": "P-31c", "lattice_lengths_A": [5.127, 5.127, 9.462], "face": "(0001)", "cells_in_the_ending": 1, "outer_planes_before_relaxing": "Ti₃, Ti₃ at 2.2 Å", "on_the_relaxed_bare_face": "each element's outermost atom lies at a depth of 0.0 Å for Ti and 3.4 Å for O", "bare_work_function_eV": 4.68}, "film": {"formula": "Ta2Si", "space_group": "I4/mcm", "lattice_lengths_A": [6.152, 6.152, 5.042], "face": "(112)", "cells_in_the_ending": 1, "outer_planes_before_relaxing": "Ta₂Si₂, Ta at 0.7 Å, Ta at 1.5 Å, Ta₂Si₂ at 2.2 Å", "on_the_relaxed_bare_face": "each element's outermost atom lies at a depth of 0.0 Å for Si and 0.3 Å for Ta", "note": "The lattice lengths are the unstrained crystal's, and the bare levels the strained film's.", "bare_work_function_eV": 4.15}, "fit": "1 cell of Ta₂Si(112) on 2 of Ti₃O(0001), with [11-1] along [11-20], in 45.5 Å² and 84 atoms; the film is strained by +2.1% and +2.0% in the plane and −1.3% along its normal", "values": {"work_of_separation_J_per_m2": 4.66, "shortest_distance_across_A": 2.56, "contact_potential_eV": -0.52}, "standard_errors": {"work_of_separation_J_per_m2": 0.13, "contact_potential_eV": 0.14, "shortest_distance_across_A": 0.03}, "definitions": {"work_of_separation_J_per_m2": "The energy to part the interface into two relaxed slabs, with the film still strained.", "shortest_distance_across_A": "The shortest distance between an atom of the substrate and one of the film.", "contact_potential_eV": "The film's work function less the substrate's, on the bare faces that join.", "standard_errors": "Rough allowances for tied endings, a field in a slab, charge in r²SCAN's bands or a semimetal's gap on the k-mesh. They aren't statistical, and leave out the method's own error."}, "search": ["the learned potential PET-MAD, with D3's dispersion, relaxed 126 placings of 9 pairs of endings, and has a work of separation of 5.15 J/m² for this one", "Ti₃O ends, before relaxing and in one cell of its face, in Ti₃, Ti₃ at 2.2 Å", "Ta₂Si ends, before relaxing and in one cell of its face, in Ta₂Si₂, Ta at 0.7 Å, Ta at 1.5 Å, Ta₂Si₂ at 2.2 Å"], "other_endings": ["in the same DFT with Ta₂Si ending in Ta, Ta₂Si₂ at 0.7 Å, Ta at 1.4 Å, Ta at 2.2 Å, which ranks 0.09 J/m² behind: contact potential −0.54 eV and work of separation 4.39 J/m², with a bare work function of 4.14 eV for Ta₂Si and Ta–Ti nearest across (its joined cell's furthest atom, of Ta, moved 0.47 Å)", "in the same DFT with Ta₂Si ending in Ta, Ta at 0.8 Å, Ta₂Si₂ at 1.5 Å, Ta at 2.2 Å, which ranks 0.17 J/m² behind: contact potential −0.81 eV and work of separation 4.48 J/m², with a bare work function of 3.87 eV for Ta₂Si and Ta–Ti nearest across (its joined cell's furthest atom, of Ti, moved 0.59 Å)", "another pair of endings ties with the first, in this ranking or in the potential's alone, so its values could have come first"], "bonding": "shortest distance across 2.56 Å (Si–Ti, the film's atom first); contacts within 1.17 times their covalent radii and 0.7 Å of both atoms' shortest: Si–Ti 17.6 per nm² at 2.56–3.09 Å, Ta–Ti 24.2 per nm² at 2.67–3.46 Å", "structure": {"cell_A": [[5.127, 0.0, 0.0], [0.0, 8.88, 0.0], [0.0, 0.0, 40.32]], "symbols": "O O Ti Ti Ti Ti Ti Ti O O Ti Ti Ti Ti Ti Ti O O Ti Ti Ti Ti Ti Ti O O Ti Ti Ti Ti Ti Ti O O Ti Ti Ti Ti Ti Ti O O Ti Ti Ti Ti Ti Ti Ta Ta Ta Ta Si Si Ta Ta Ta Ta Si Si Ta Ta Ta Ta Si Si Ta Ta Ta Ta Si Si Ta Ta Ta Ta Si Si Ta Ta Ta Ta Si Si", "substrate_atoms": 48, "positions_from_the_learned_potential_A": [[5.12, 8.88, 6.89], [2.56, 1.48, 6.89], [3.34, 2.96, 7.84], [3.45, 0.07, 7.84], [0.89, 1.42, 7.84], [4.3, 1.48, 10.1], [4.26, 4.42, 10.1], [1.7, 2.98, 10.1], [5.13, 8.88, 11.33], [0.0, 2.96, 11.34], [0.83, 1.48, 12.59], [0.87, 4.41, 12.59], [3.43, 2.98, 12.59], [1.75, 2.96, 14.81], [1.69, 0.02, 14.81], [4.26, 1.45, 14.79], [5.11, 0.03, 16.05], [2.58, 1.44, 16.05], [3.37, 2.96, 17.23], [3.42, 8.85, 17.34], [0.89, 1.49, 17.26], [4.33, 1.52, 19.34], [4.35, 4.38, 19.35], [1.85, 2.98, 19.73], [2.56, 4.44, 6.89], [5.12, 5.92, 6.89], [0.78, 7.4, 7.84], [0.89, 4.51, 7.84], [3.45, 5.86, 7.84], [1.73, 5.92, 10.1], [1.7, 8.86, 10.1], [4.26, 7.42, 10.1], [2.56, 4.44, 11.33], [2.56, 7.4, 11.34], [3.39, 5.92, 12.59], [3.43, 8.85, 12.59], [0.87, 7.42, 12.59], [4.3, 7.4, 14.82], [4.26, 4.47, 14.79], [1.69, 5.9, 14.81], [2.58, 4.49, 16.05], [5.11, 5.9, 16.05], [0.71, 7.41, 17.31], [0.89, 4.44, 17.25], [3.42, 5.96, 17.36], [1.51, 5.99, 19.54], [1.52, 8.81, 19.54], [4.23, 7.41, 20.59], [1.62, 7.42, 33.43], [0.38, 2.98, 32.52], [4.46, 8.83, 32.21], [4.45, 6.01, 32.2], [1.88, 0.83, 32.44], [1.88, 5.13, 32.44], [3.06, 2.98, 31.46], [1.72, 7.42, 30.8], [0.52, 4.43, 30.1], [0.52, 1.52, 30.1], [3.05, 5.22, 30.11], [3.05, 0.74, 30.11], [4.39, 7.42, 29.44], [3.0, 2.98, 28.61], [1.76, 8.81, 27.96], [1.76, 6.03, 27.96], [4.32, 0.75, 27.96], [4.32, 5.2, 27.96], [0.5, 2.98, 27.26], [4.31, 7.42, 26.5], [3.03, 4.39, 25.81], [3.03, 1.57, 25.81], [0.47, 5.19, 25.82], [0.47, 0.76, 25.82], [1.8, 7.42, 25.16], [0.4, 2.98, 24.37], [4.29, 8.82, 23.69], [4.29, 6.01, 23.7], [1.76, 0.73, 23.7], [1.76, 5.22, 23.7], [3.04, 2.97, 22.93], [1.62, 7.41, 22.21], [0.41, 4.43, 21.72], [0.4, 1.51, 21.71], [2.98, 5.19, 21.46], [2.98, 0.75, 21.46]], "relaxed_positions_A": [[5.12, 8.88, 6.89], [2.56, 1.48, 6.89], [3.34, 2.96, 7.84], [3.45, 0.07, 7.84], [0.89, 1.42, 7.84], [4.3, 1.48, 10.1], [4.26, 4.42, 10.1], [1.7, 2.98, 10.1], [5.13, 8.88, 11.33], [0.0, 2.96, 11.34], [0.83, 1.48, 12.59], [0.87, 4.41, 12.59], [3.43, 2.98, 12.59], [1.75, 2.96, 14.81], [1.7, 0.02, 14.81], [4.26, 1.45, 14.8], [5.12, 0.02, 16.06], [2.59, 1.44, 16.05], [3.37, 2.96, 17.25], [3.44, 8.86, 17.37], [0.9, 1.49, 17.27], [4.34, 1.54, 19.37], [4.34, 4.39, 19.37], [1.83, 2.96, 19.72], [2.56, 4.44, 6.89], [5.12, 5.92, 6.89], [0.78, 7.4, 7.84], [0.89, 4.51, 7.84], [3.45, 5.86, 7.84], [1.73, 5.92, 10.1], [1.7, 8.86, 10.1], [4.26, 7.42, 10.1], [2.56, 4.44, 11.33], [2.56, 7.4, 11.34], [3.39, 5.92, 12.59], [3.43, 8.85, 12.59], [0.87, 7.42, 12.59], [4.3, 7.4, 14.83], [4.27, 4.47, 14.8], [1.69, 5.9, 14.81], [2.59, 4.48, 16.05], [5.12, 5.9, 16.05], [0.72, 7.4, 17.33], [0.9, 4.43, 17.27], [3.44, 5.95, 17.37], [1.5, 5.98, 19.53], [1.5, 8.83, 19.53], [4.23, 7.4, 20.59], [1.59, 7.41, 33.51], [0.35, 2.97, 32.6], [4.42, 8.82, 32.29], [4.42, 6.0, 32.29], [1.85, 0.82, 32.52], [1.84, 5.12, 32.52], [3.03, 2.97, 31.54], [1.69, 7.41, 30.88], [0.49, 4.42, 30.19], [0.49, 1.51, 30.18], [3.01, 5.21, 30.19], [3.02, 0.72, 30.2], [4.36, 7.41, 29.52], [2.97, 2.97, 28.7], [1.73, 8.79, 28.04], [1.73, 6.02, 28.04], [4.29, 0.74, 28.04], [4.29, 5.19, 28.04], [0.47, 2.97, 27.35], [4.28, 7.41, 26.59], [3.01, 4.41, 25.88], [3.01, 1.52, 25.88], [0.44, 5.18, 25.89], [0.44, 0.75, 25.89], [1.75, 7.41, 25.23], [0.41, 2.97, 24.44], [4.29, 8.83, 23.74], [4.29, 5.98, 23.74], [1.75, 0.71, 23.75], [1.75, 5.22, 23.75], [2.98, 2.96, 22.98], [1.61, 7.4, 22.27], [0.4, 4.41, 21.76], [0.4, 1.52, 21.76], [2.97, 5.21, 21.49], [2.97, 0.71, 21.49]], "largest_force_eV_per_A": 0.079}, "run_times": ["structure search with the learned potential PET-MAD and D3 (84 atoms): 293 s on 16 vCPUs (AMD EPYC).", "r²SCAN+rVV10 relaxation of a slab in our DFT code, 7 runs (36 to 84 atoms): 72 to 380 s each on 16 vCPUs (Intel Xeon).", "r²SCAN+rVV10 single point of a slab in our DFT code, 7 runs (36 to 84 atoms): 32 to 316 s each on 16 vCPUs (Intel Xeon)."]}